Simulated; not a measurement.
{"formula": "Sb2Te", "space_group": "P-3m1", "property": "dilute substitutional solute", "of": {"solute": "Co"}, "method": {"name": "r²SCAN+rVV10 supercell, relaxed in a fixed cell and corrected for its strain", "program": "dft", "known_error": "In pure non-magnetic metals, plain r²SCAN missed 22 measured heats of solution by 0.13 eV on average and up to 0.5, 32 changes of volume by 0.6 Å³ and up to 3.8, with transition metals' the worst, and 18 bindings with a vacancy by 0.07 eV and up to 0.2, and all three heats at saturation were 0.3 to 0.7 eV too high; no compound was checked."}, "notes": ["One atom of Co took the place of one of Sb or Te in a supercell of 63 atoms that repeats every 11.4 Å, and the atoms were relaxed in the fixed cell. Each of five unlike sites was calculated.", "An element's sites are numbered in the order in which the structure lists them.", "The values leave out spin–orbit coupling."], "caution": "Some of these results are doubtful; see the notes after them.", "values": {"heat_of_solution_from_its_element_eV": null, "heat_of_solution_at_saturation_eV": null, "change_of_volume_Å3_per_solute_atom": null}, "structure": {"cell": {"a": 4.31, "c": 17.787}, "sites": [["Sb", "2c", 0, 0, 0.3489], ["Sb", "2d", "1/3", "2/3", 0.11], ["Sb", "2d", "1/3", "2/3", 0.4343], ["Te", "1a", 0, 0, 0], ["Te", "2d", "1/3", "2/3", 0.7948]], "relaxed_in": "r²SCAN+rVV10", "starting_structure": "a calculated one from the Materials Project"}, "ground_state": {"method": "r²SCAN+rVV10", "program": "dft", "energy_above_hull_meV_per_atom": 6, "magnetic_order": "none"}, "notes_on_the_results": {"notes": ["With the Co on Te1, a check fails. It seems to shift the Fermi level of so small a supercell, which can make its energy far too high. So the numbers below are only as calculated, and none counts as a value.", "Its heat of solution on Sb2 is 0.47 eV, counted from ferromagnetic fcc Co (space group Fm-3m, lower in r²SCAN+rVV10 than its usual form). That is for the growth of the host that favours the solute most, with a chemical potential, counted from the element at 0 K, of 0.00 eV for Sb, in equilibrium with elemental Sb. The heat would be 1.42 eV on Te1, 1.58 eV on Te2, 1.73 eV on Sb1 and 1.88 eV on Sb3, in the growth that favours each. At saturation the heat on Sb2 is 1.08 eV, with chemical potentials, counted from the elements at 0 K, of −0.61 eV for Co and 0.00 eV for Sb, in equilibrium with elemental Sb and solid CoSb₃ from the Materials Project. The higher the heat at saturation, the less dissolves. r²SCAN puts the magnetic metal Co too low in energy beside many of its compounds, so a heat that is counted from it may be some tenths of an eV too high, above all where the solute loses its moment.", "With the Co on Sb2, relaxing moves the nearest atoms: 6 Te by 0.17 to 0.31 Å inwards. The Co ends 0.06 Å off the site, and as nearest neighbours has 6 Te at 2.66 to 3.04 Å. By the cell's stress and the host's bulk modulus, each atom of Co would shrink the crystal by 22.3 Å³, or 70% of a mean atom's volume. For the fixed cell's strain, 0.03 eV has been taken off its energy there. For a large misfit, larger cells changed the heats by up to 0.2 eV in our three tests, and may change them by more. The solute is set against the supercell relaxed without it, which lies 0.02 eV above the undistorted crystal. The Co has a moment of 1.87 μB. A real solute's may fluctuate or be screened, which this calculation can't show, and its size and heat depend on it. The cell has a net moment of 2.11 μB, along the solute's.", "On Te2 the Co would change the volume by −31.1 Å³, has a moment of 1.25 μB, and has 6 Sb at 2.57 to 2.97 Å. On Sb1 it would change the volume by −26.1 Å³, has a moment of 1.62 μB, and has 3 Sb at 2.63 Å and 3 Te at 3.10 Å. On Sb3 it would change the volume by −26.8 Å³, has a moment of 1.47 μB, and has 6 Sb at 2.58 to 3.10 Å.", "No site between the atoms was calculated. Each cell was relaxed again after the Co had been pushed 0.3 Å off its place, so that no symmetry could hold it. That gained no more than 0.02 eV. A lower form may still have been missed. Zero-point motion and the entropy of vibrations are left out.", "Only the neutral solute was calculated. The host's bands only touch or overlap slightly, so the real crystal may have a gap, and a charged solute may then cost less.", "The remaining notes are on the crystal's structure and ground state.", "The ground state's bands, in r²SCAN+rVV10, touch or overlap only slightly, and that functional can close a real gap."]}, "run_times": {"this_property": ["Choice of a supercell: 4 s on 16 vCPUs (Intel Xeon).", "r²SCAN+rVV10 single point, 3 runs (9 atoms, 168 k-points): 12 to 13 s each on 4 vCPUs (AMD EPYC), summing to 38 s.", "r²SCAN+rVV10 single point, 18 runs (63 atoms): from 41 s (24 k-points) to 4.0 min (24 k-points, spin-polarised) on 16 vCPUs (AMD EPYC), summing to 30 min.", "r²SCAN+rVV10 relaxation in a fixed cell, 22 runs (63 atoms, 9 k-points): from 53 s (7 steps) to 5.7 min (spin-polarised, 7 steps) on 16 vCPUs (AMD EPYC), summing to 57 min.", "Together these used 23 vCPU-hours.", "Its runs, timed or not, include those on the perfect crystal, but not any shared ones behind its elements' energies and its competing phases."]}}